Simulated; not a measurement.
{"formula": "ZrCoSn", "space_group": "P-62m", "property": "magnetic ground state among collinear orders", "method": {"name": "r²SCAN", "program": "dft", "known_error": "On metals of V to Ni other than oxides and halides in our tests, it told rightly whether a magnet has a net moment or is an antiferromagnet in 82 of 96, made strong magnets' net moments 14% too large on average, and gave moments to 13 of 22 that have no magnetic order. Its competing phases and elements may have used any of our builds. Put on one zero, their energies agreed within 0.13 meV per atom in nine of ten, but about one magnetic run in fifty ended in another state."}, "notes": ["The moments are spins alone, and a site's is that within a sphere whose radius is about 0.4 of its atom's shortest bond.", "A label such as Co2 counts that element's sites, in the structure's order.", "The values with spin–orbit coupling rest on a further run, with no atom moved and the spins started along c. All the others leave it out.", "r²SCAN puts the magnetic metals Cr, Fe and Co too low in energy beside many of their compounds, so one that has been made can seem unstable, most of all where that element is among its competing phases.", "Plain r²SCAN's moments in the antiferromagnetic metals that we tested were about right where the measured ones are large, but 1 to 2 μB too high where those are about 2 μB or less. Plain r²SCAN also gives moments, small or large, to many metals that have no magnetic order."], "caution": "Some of these results are doubtful; see the notes after them.", "values": {"magnetic_order": "antiferromagnetic", "kind_of_order_is_decided_in_this_method": true, "net_moment_μB_per_formula_unit": 0.0, "site_moments_μB": {"Co2": [1.33, -1.33]}, "with_spin_orbit": {"sizes_of_spin_moments_μB": {"Co": {"from": 0.0, "to": 1.33}}}, "without_it_on_the_same_k_points": {"sizes_of_spin_moments_μB": {"Co": {"from": 0.0, "to": 1.33}}}, "list_of_orders": [{"order": "the ground state's order (spins opposed in none of the Co2–Co2 pairs at 3.42 Å, none at 3.80 Å, all at 4.11 Å and none at 7.11 Å)", "energy_meV_per_magnetic_atom": -83}, {"order": "spins opposed in none of the Co2–Co2 pairs at 3.42 Å, none at 3.80 Å, 2/3 at 4.11 Å and 2/3 at 7.11 Å", "energy_meV_per_magnetic_atom": -54}, {"order": "spins opposed in all of the Co2–Co2 pairs at 3.42 Å, none at 3.80 Å, half at 4.11 Å and 2/3 at 7.11 Å", "energy_meV_per_magnetic_atom": -44}, {"order": "spins opposed in all of the Co2–Co2 pairs at 3.42 Å, none at 3.80 Å, half at 4.11 Å and none at 7.11 Å", "energy_meV_per_magnetic_atom": -42}, {"order": "parallel spins (0.9 μB on Co)", "energy_meV_per_magnetic_atom": 0}]}, "structure": {"cell": {"a": 7.137, "c": 3.598}, "sites": [["Zr", "3f", 0.3945, 0, 0], ["Co", "1a", 0, 0, 0], ["Co", "2d", "1/3", "2/3", 0.5], ["Sn", "3g", 0.736, 0, 0.5]], "relaxed_in": "r²SCAN", "starting_structure": "a guess, made by putting other elements into another crystal's structure, and relaxing or resizing it with learned potentials"}, "ground_state": {"method": "r²SCAN", "program": "dft", "energy_above_hull_meV_per_atom": 20}, "notes_on_the_results": {"notes": ["By their coarse meshes of k-points, the list's energies can be several meV off.", "The crystal's relaxation began in space group P-62c with 18 atoms in the primitive cell, and ended within 0.03 Å of the higher symmetry of space group P-62m.", "Spins are parallel out to 3.60 Å, and opposed in all of the Co2–Co2 pairs at 4.12 Å and in all at 5.47 Å. The spins form alternating (100) layers, 2.1 to 4.1 Å apart.", "This is the lowest state found from 13 collinear starts. The list's distances and energies, per magnetic atom, are from rougher runs with fewer k-points, on the structure relaxed from parallel spins. With the two compared states relaxed and with the full k-points, this state lies 89 meV per magnetic atom below parallel spins. The list leaves out further states, from −32 up. The atoms that count as magnetic here are 2/3 of the Co."]}}